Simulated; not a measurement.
{"formula": "YbS", "space_group": "Fm-3m", "property": "the elastic constants, and the bulk, shear and Young's moduli", "method": {"name": "small strains, starting from the crystal as relaxed in OFR2", "program": "VASP 6.6.1", "run_in": "OFR2", "as_run": ["VASP strained the relaxed crystal, in OFR2."], "in_general": "The cell is strained slightly along each independent direction, its atoms are relaxed, and the elastic constants are read from the stresses, in the ground state's own method and magnetic order. The moduli are Hill's means for a dense polycrystal at 0 K. They say how a perfect crystal gives at first, and nothing of when it yields or breaks. Our DFT code, VASP or ABINIT gives the forces and stresses, and our own scripts fit the constants to them. Outside our DFT code they also relax the atoms, and they correct VASP's stress for its cutoff."}, "notes": ["VASP strained the relaxed crystal, in OFR2."], "values": {"bulk_modulus_in_GPa": 72, "shear_modulus_in_GPa": 58, "Young's_modulus_in_GPa": 136}, "structure": {"cell": {"a": 5.493}, "sites": [["Yb", "4a", 0, 0, 0], ["S", "4b", 0.5, 0.5, 0.5]], "relaxed_in": "OFR2", "starting_structure": "a measured one from the Crystallography Open Database"}, "notes_on_the_results": {"notes": ["Elastic constants in GPa (atoms relaxed under strains of about 2%): C₁₁ = 193, C₁₂ = 11.9, C₄₄ = 42.2.", "A polycrystal, by Hill's mean: bulk modulus 72.2 GPa, shear modulus 57.6 GPa, Young's modulus 136 GPa, Poisson's ratio 0.19."]}, "run_times": {"this_calculation": ["The learned potential PET-OMat, finite-difference Hessian to precondition DFT's relaxation, 2 runs (2 atoms): 1 s each on 4 vCPUs (Intel Xeon).", "VASP, OFR2 relaxation in a fixed cell for the elastic constants, 2 runs (2 atoms, 21×21×21 k-mesh, 1 step): 3.0 to 3.2 min each on 32 vCPUs.", "Together these used 3.4 vCPU-hours."]}}